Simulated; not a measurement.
{"formula": "Y4GeTe4", "space_group": "C2/m", "property": "point defect", "of": {"defect": "Ge on Te's site", "site": ["Te", "4i", 0.1945, 0, 0.7979]}, "method": {"name": "HSE06 supercell at one k-point, with the atoms held where r²SCAN+rVV10 left them after a search in PBEsol, and corrected for its size", "program": "VASP 6.6.1, with our DFT code for the band gap and the permittivities, and pydefect 0.10.1 for the correction", "known_error": "This sort of defect wasn't checked systematically, but donors' levels deeper than 0.1 eV were 0.3 eV from measured ones on average, and anion vacancies' 0.5 eV; those tests had no host whose gap r²SCAN closes."}, "notes": ["Only the nearest neighbours are listed, so longer bonds may be left out."], "caution": "Some of these results are doubtful; see the notes after them.", "structure": {"cell": {"a": 14.326, "b": 4.29, "c": 10.53, "beta": 120.02}, "sites": [["Y", "4i", 0.1922, 0, 0.2917], ["Y", "4i", 0.4102, 0, 0.0944], ["Ge", "2a", 0, 0, 0], ["Te", "4i", 0.1945, 0, 0.7979], ["Te", "4i", 0.3987, 0, 0.5952]], "relaxed_in": "r²SCAN+rVV10", "starting_structure": "a guess, made by putting other elements into another crystal's structure, and relaxing or resizing it with learned potentials"}, "values": {"host_band_gap_eV": 0.17, "stable_charges": [0, -1], "further_charges_may_be_stable": true, "transition_levels": [{"charges": "0/-1", "above_valence_band_eV": null, "below_conduction_band_eV": null}]}, "ground_state": {"method": "r²SCAN+rVV10", "program": "our DFT code", "energy_above_hull_meV_per_atom": 0, "magnetic_order": "none"}, "notes_on_the_results": {"notes": ["Charges from 0 to −2 were calculated, in a supercell of 54 atoms whose images lie 11.3 Å apart. There, at one mean-value k-point, away from Γ, VASP relaxed ten defect structures with PBEsol, and then, with r²SCAN+rVV10, the best at each charge that the defect held. A relaxation stops, often at its first step in the second functional, once it is predicted to gain under 4 meV more in the first or 8 meV in the second, and that gain is counted. One that runs out of steps may have up to 50 meV left. The size correction (after Kumagai and Oba) uses a static permittivity of 17 to 24 by axis, from our DFT code's perturbation theory with r²SCAN. That functional gives this crystal next to no gap, so the permittivity is a rough one, from a coarse k-mesh that avoids the points of high symmetry. Of two sites it is on the one that is lowest at a charge of −2, by 0.39 eV in PBEsol. Its other charges were started only there, and on another site its levels may differ.", "VASP then ran HSE06 on three of the defect's structures and on the perfect cell, with the atoms held. Those are the states that were stable in r²SCAN or might become so, and the hybrid hasn't tested any other charge. The valence-band top is the perfect cell's highest level, moved by r²SCAN's step from its k-point to the true top, and the gap of 0.2 eV is HSE06's by our DFT code. Spin–orbit coupling is left out, and may narrow that gap by up to a few tenths of an eV.", "As the Fermi level rises through the gap, the defect's charge goes from 0 to −1. (0/−1) isn't settled: at a charge of 0, a further hole may well be held like the one before it, but this method can't show by how much. It isn't known whether the defect can turn positive.", "Counting from the valence-band top, the study from r²SCAN+rVV10's energies, in the same gap, has (0/−1) not settled.", "At a charge of −1, with one unpaired electron and 72% of the atoms' spin on one Ge and one Y, it has 5 Y at 2.92 to 2.99 Å, where Te had 5 Y at 3.10 to 3.14 Å.", "Not every starting structure settled in the search for a distortion that traps a hole at a charge of −2, so a lower state at a charge of −1 may have been missed.", "These further numbers aren't settled. By HSE06's own states, at 0, −1 and −2, (0/−1) lies 0.06 eV inside the valence band.", "In r²SCAN+rVV10 the crystal's bands meet or nearly do, so its step to the valence-band top is rough.", "The remaining notes are on the crystal's structure and ground state.", "The ground state's bands, in r²SCAN+rVV10, touch or overlap only slightly, and that functional can close a real gap."]}, "run_times": {"this_property": ["Our DFT code, r²SCAN single point (9 atoms, 36 k-points): 16 s on 4 vCPUs (Intel Xeon).", "Our DFT code, r²SCAN single point (9 atoms, 300 k-points): 16 s on 16 vCPUs (Intel Xeon).", "Our DFT code, r²SCAN single point with band energies, 2 runs (9 atoms, 180 k-points): 9 s (bands at 27 k-points) and 21 s (bands at 233 k-points) on 16 vCPUs.", "Our DFT code, r²SCAN single point with band energies (9 atoms, 81 k-points, bands at 4 k-points): 22 s on 4 vCPUs (Intel Xeon).", "Our DFT code, HSE06 single point with band energies, 2 runs (9 atoms, 81 k-points, bands at 5 k-points): 3.5 to 4.8 min each on 16 vCPUs.", "Our DFT code, r²SCAN DFPT permittivity and Born charges with their ground state (9 atoms, 30 k-points): 2.5 min on 16 vCPUs (Intel Xeon).", "Our DFT code, r²SCAN DFPT Γ-point phonons with their ground state (9 atoms, 30 k-points): 4.7 min on 16 vCPUs (AMD EPYC).", "pydefect, finite-size charge corrections, 10 runs: 2 to 3 s each on 4 vCPUs, summing to 22 s.", "Its runs, timed or not, include those on the perfect crystal, and the semilocal search for the defect's structures."]}}